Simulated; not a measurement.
{"material": "amorphous SiO₂/largely crystalline HfO₂ with an oxide layer of 75% La and 25% Rb", "family": "dipole layers between amorphous silica and largely crystalline hafnia", "design": {"dopant": "Rb", "codopant": "La", "share": 75}, "added_cations_1e14_per_cm2": {"La": 5.44, "Rb": 1.81}, "method": "Learned potentials made this structure. NEP89 quenched the two films, and PET-MAD relaxed them, and then, with every mass set to 25 u, melted the middle of the stack at 5000 K, held it at 3200 K for 4.5 ps, cooled it to 1400 K in 9 ps and then to 100 K, and relaxed it. r²SCAN at 500 eV (PAW, Γ point, dipole correction) then relaxed it for up to 12 steps, towards 0.12 eV/Å. Atoms tagged 0 stayed where the potentials put them, and those tagged 2 moved as one body. The undoped stacks' and crystalline oxides' values were calculated beforehand in the DFT code, with the same PAW files. A threshold shift is the vacuum step of a blank, which is the same stack with a layer of HfO₂, less this stack's.", "check_against_measurements": "This method missed its check: for six elements, differences between mean shifts were 0.32 V off, where 0.25 was allowed and predicting no change gives 0.44. That supports a large change's direction, and not its size. The other quantities are unchecked. No measured shift was compared for Rb.", "limits": "There is no silicon channel, gate metal or fixed charge, and the layer was put at the interface by hand. The potentials have no explicit long-range electrostatics. PET-MAD's energies favour large dipoles more than r²SCAN's do, so it probably exaggerates differences between layers. The slab's free faces can set its gap. The melt's height is fixed by an assumed volume for each oxide, which the added thickness mostly repeats.", "note": "This is one small glass. Its step scatters from glass to glass by 0.6 to 1.2 V, depending on the layer, so only the mean of many is a prediction. A state's shares are as the DFT code divides it among the atoms, and another division would give other shares.", "zero_of_the_shifts": "The blank only adds HfO₂ to HfO₂, which should shift nothing, yet its vacuum step lies 0.26 ± 0.05 V from that of the stack with no layer, for an unknown cause. So the zero of these shifts is unsure by about that much, and those from the blank were mostly more negative than the measured ones.", "threshold_shift_of_all_cells_V": {"mean": -1.153, "standard_error": 0.085, "cells": 126, "mean_from_the_stack_with_no_layer": -0.885}, "r2SCAN": {"vacuum_step_hafnia_less_silica_eV": -1.831, "slab_gap_eV": 3.056, "highest_filled_state_shares": {"O": 0.94, "Si": 0.02, "Hf": 0.0, "La": 0.02, "Rb": 0.02}, "lowest_empty_state_shares": {"O": 0.39, "Si": 0.0, "Hf": 0.6, "La": 0.0, "Rb": 0.0}, "threshold_shift_V": 0.602, "largest_force_left_eV_per_angstrom": 0.051, "dopants": {"La": {"effective_coordination_number": 5.17, "oxygen_bond_angstrom": 2.387, "share_of_its_oxygens_on_Si": 0.32, "share_of_its_oxygens_on_Hf": 0.71}, "Rb": {"effective_coordination_number": 7.29, "oxygen_bond_angstrom": 3.126, "share_of_its_oxygens_on_Si": 1.0, "share_of_its_oxygens_on_Hf": 0.0}}, "Si_O_Si_bridges": 43, "oxygens_on_one_Si": 11, "O_O_bonds": 0}, "structure_from_the_learned_potentials": {"cell_angstrom": [10.5, 10.5, 30.0], "elements": "O Si O O Si Si O O O O O Si O Si O Si O O Si O O O O Si Si O Si O Si O Si O O O Si Si O O Si O O O Si O Si O Si Si Si O O O Si Si O O O Si O O O O O O O Si O O O O O O O O O Hf Hf O O O O O O O O Hf O O O O O O O Hf O O O O O O Hf Hf O O O O Hf O Hf Hf O O O Hf Hf O O O O Hf O O O Hf O Hf O O O Hf Hf Hf O Hf O Hf O Hf Hf Hf Hf O O Hf O La La Rb O O O O O O La O O La La La Rb O", "tags": "100000110010011000101101101111001010101110010001001100001110001000001010212211122222122112221212211112211111122111121221112122222222221111221111111111111111111111", "positions_angstrom": [[8.349, 9.336, 9.816], [5.124, 1.172, 6.424], [5.323, 3.706, 8.762], [8.865, 1.651, 6.127], [7.66, 2.62, 6.646], [10.136, 1.412, 7.097], [8.129, 4.624, 20.294], [4.083, 0.425, 10.533], [8.237, 4.099, 6.394], [4.528, 6.225, 8.768], [10.152, 9.444, 12.036], [8.641, 9.618, 8.254], [7.549, 8.554, 5.403], [3.84, 2.11, 13.481], [3.138, 5.067, 12.642], [0.167, 6.698, 8.788], [8.772, 8.165, 7.552], [3.753, 8.69, 9.229], [3.01, 10.13, 9.634], [9.89, 0.076, 7.976], [9.557, 3.946, 10.357], [5.148, 1.34, 12.866], [0.75, 8.021, 7.992], [1.298, 1.207, 14.178], [0.424, 0.191, 11.407], [2.434, 0.303, 8.288], [7.184, 8.776, 10.828], [0.442, 0.073, 14.968], [2.456, 4.0, 11.42], [3.441, 4.581, 10.232], [5.025, 7.752, 8.813], [9.002, 6.321, 5.584], [6.15, 1.969, 10.523], [10.246, 2.674, 8.126], [9.448, 3.599, 17.258], [6.013, 2.256, 8.959], [1.544, 3.067, 10.213], [3.163, 4.462, 7.365], [0.036, 2.73, 9.786], [0.966, 4.768, 11.901], [6.391, 10.048, 11.436], [3.552, 1.296, 6.044], [1.809, 5.321, 7.063], [1.214, 2.678, 14.842], [9.44, 5.14, 6.612], [1.423, 5.681, 8.616], [2.34, 0.419, 6.678], [10.016, 5.217, 11.288], [8.935, 7.883, 5.944], [7.305, 10.165, 7.53], [1.724, 9.981, 10.61], [9.5, 2.038, 16.822], [4.047, 4.688, 8.757], [1.264, 8.144, 6.443], [5.156, 1.198, 8.062], [0.493, 4.634, 6.342], [6.154, 7.884, 9.924], [5.412, 0.794, 11.373], [10.163, 1.247, 10.399], [9.471, 5.82, 8.09], [0.996, 1.225, 6.273], [10.416, 8.448, 5.54], [9.142, 5.67, 12.525], [2.024, 6.709, 6.196], [6.22, 2.295, 5.934], [6.49, 9.203, 6.482], [7.465, 2.416, 8.25], [5.609, 8.139, 7.337], [10.318, 6.642, 10.372], [2.268, 9.375, 6.156], [3.026, 2.635, 12.185], [5.518, 10.246, 5.747], [4.489, 5.006, 24.547], [0.747, 8.67, 17.154], [6.973, 10.254, 22.78], [8.448, 3.255, 24.167], [1.326, 8.464, 19.089], [5.306, 8.468, 20.993], [4.942, 1.252, 16.77], [1.723, 3.252, 22.781], [4.491, 8.504, 24.544], [6.97, 3.256, 22.784], [9.696, 3.263, 22.579], [4.491, 1.505, 24.544], [8.212, 8.933, 19.741], [5.858, 5.006, 23.074], [4.449, 10.257, 22.587], [5.845, 8.525, 16.415], [7.858, 3.768, 17.663], [1.724, 6.752, 22.783], [2.049, 1.5, 24.594], [9.743, 1.507, 24.533], [8.468, 1.58, 19.977], [0.61, 5.002, 23.066], [0.867, 1.159, 12.633], [7.303, 8.506, 24.595], [2.048, 4.999, 24.596], [1.787, 1.048, 17.359], [2.217, 4.998, 17.135], [5.339, 3.456, 18.706], [10.374, 0.174, 16.862], [0.613, 8.501, 23.064], [4.445, 6.757, 22.589], [0.304, 6.642, 18.684], [5.714, 10.024, 18.706], [8.067, 6.536, 18.188], [1.808, 1.221, 19.404], [5.658, 4.984, 20.887], [7.358, 8.412, 17.606], [0.614, 1.501, 23.063], [7.304, 1.504, 24.594], [5.743, 1.527, 20.903], [2.949, 0.902, 14.245], [9.336, 10.351, 20.478], [4.268, 3.223, 20.437], [2.049, 8.503, 24.595], [0.322, 8.59, 20.864], [6.972, 6.754, 22.785], [1.726, 10.252, 22.778], [1.711, 5.076, 19.066], [0.379, 4.884, 20.885], [0.195, 10.388, 18.995], [9.742, 5.007, 24.54], [9.566, 3.281, 20.492], [9.744, 8.503, 24.535], [8.449, 6.753, 24.168], [4.444, 3.26, 22.589], [9.696, 6.756, 22.579], [7.302, 5.004, 24.597], [3.194, 3.251, 24.173], [8.45, 10.253, 24.164], [5.861, 1.504, 23.073], [9.699, 10.255, 22.579], [3.196, 10.251, 24.17], [2.554, 3.084, 19.065], [6.708, 4.988, 18.909], [5.571, 6.631, 18.815], [4.429, 6.657, 20.424], [3.195, 6.751, 24.173], [5.862, 8.505, 23.072], [4.708, 10.333, 20.42], [3.307, 1.385, 20.702], [10.406, 3.674, 18.634], [10.176, 6.821, 16.618], [7.567, 7.858, 12.046], [6.936, 1.48, 17.961], [1.663, 4.894, 14.342], [6.116, 5.077, 12.094], [8.642, 7.841, 15.985], [0.418, 1.594, 20.91], [9.908, 4.802, 16.299], [8.415, 10.146, 17.28], [3.181, 4.966, 20.521], [4.137, 3.256, 14.559], [9.282, 7.915, 13.463], [2.749, 7.09, 19.335], [2.9, 9.854, 19.268], [9.083, 6.8, 20.35], [4.117, 9.743, 16.854], [3.264, 2.881, 16.667], [2.418, 7.394, 11.474], [0.537, 6.872, 14.838]]}, "structure_after_r2SCAN": {"cell_angstrom": [10.5, 10.5, 30.0], "elements": "O Si O O Si Si O O O O O Si O Si O Si O O Si O O O O Si Si O Si O Si O Si O O O Si Si O O Si O O O Si O Si O Si Si Si O O O Si Si O O O Si O O O O O O O Si O O O O O O O O O Hf Hf O O O O O O O O Hf O O O O O O O Hf O O O O O O Hf Hf O O O O Hf O Hf Hf O O O Hf Hf O O O O Hf O O O Hf O Hf O O O Hf Hf Hf O Hf O Hf O Hf Hf Hf Hf O O Hf O La La Rb O O O O O O La O O La La La Rb O", "tags": "100000110010011000101101101111001010101110010001001100001110001000001010212211122222122112221212211112211111122111121221112122222222221111221111111111111111111111", "positions_angstrom": [[8.358, 9.32, 9.813], [5.124, 1.172, 6.424], [5.323, 3.706, 8.762], [8.865, 1.651, 6.127], [7.66, 2.62, 6.646], [10.136, 1.412, 7.097], [8.369, 4.188, 20.182], [4.093, 0.422, 10.512], [8.237, 4.099, 6.394], [4.528, 6.225, 8.768], [10.156, 9.36, 11.996], [8.641, 9.618, 8.254], [7.549, 8.554, 5.403], [3.852, 1.983, 13.407], [3.199, 4.962, 12.621], [0.167, 6.698, 8.788], [8.772, 8.165, 7.552], [3.753, 8.69, 9.229], [3.006, 10.121, 9.63], [9.89, 0.076, 7.976], [9.576, 3.902, 10.35], [5.206, 1.31, 12.814], [0.75, 8.021, 7.992], [1.377, 0.967, 14.161], [0.416, 0.125, 11.395], [2.434, 0.303, 8.288], [7.209, 8.73, 10.821], [0.619, -0.274, 14.899], [2.467, 3.942, 11.396], [3.434, 4.549, 10.216], [5.025, 7.752, 8.813], [9.002, 6.321, 5.584], [6.188, 1.936, 10.507], [10.246, 2.674, 8.126], [9.669, 3.189, 17.158], [6.013, 2.256, 8.959], [1.558, 3.018, 10.191], [3.163, 4.462, 7.365], [0.048, 2.685, 9.78], [1.005, 4.727, 11.891], [6.389, 9.99, 11.417], [3.552, 1.296, 6.044], [1.809, 5.321, 7.063], [1.33, 2.376, 14.94], [9.44, 5.14, 6.612], [1.423, 5.681, 8.616], [2.34, 0.419, 6.678], [10.055, 5.165, 11.271], [8.935, 7.883, 5.944], [7.305, 10.165, 7.53], [1.735, 9.947, 10.613], [9.685, 1.619, 16.742], [4.047, 4.688, 8.757], [1.264, 8.144, 6.443], [5.156, 1.198, 8.062], [0.493, 4.634, 6.342], [6.168, 7.85, 9.919], [5.442, 0.75, 11.328], [10.171, 1.206, 10.401], [9.471, 5.82, 8.09], [0.996, 1.225, 6.273], [10.416, 8.448, 5.54], [9.137, 5.58, 12.487], [2.024, 6.709, 6.196], [6.22, 2.295, 5.934], [6.49, 9.203, 6.482], [7.465, 2.416, 8.25], [5.609, 8.139, 7.337], [10.342, 6.604, 10.38], [2.268, 9.375, 6.156], [2.986, 2.552, 12.172], [5.518, 10.246, 5.747], [4.739, 4.558, 24.444], [0.916, 8.268, 17.075], [7.223, 9.806, 22.677], [8.698, 2.807, 24.064], [1.545, 8.032, 18.991], [5.547, 8.021, 20.89], [5.132, 0.829, 16.656], [1.973, 2.803, 22.678], [4.741, 8.055, 24.441], [7.22, 2.808, 22.681], [9.945, 2.815, 22.476], [4.741, 1.056, 24.441], [8.428, 8.495, 19.716], [6.108, 4.558, 22.971], [4.698, 9.809, 22.484], [5.991, 8.073, 16.316], [8.077, 3.366, 17.562], [1.973, 6.303, 22.68], [2.299, 1.051, 24.491], [9.993, 1.059, 24.43], [8.72, 1.149, 19.862], [0.86, 4.554, 22.963], [0.835, 1.068, 12.653], [7.553, 8.058, 24.492], [2.298, 4.551, 24.493], [1.999, 0.603, 17.284], [2.459, 4.608, 17.093], [5.568, 3.01, 18.614], [10.561, -0.245, 16.8], [0.863, 8.053, 22.961], [4.694, 6.309, 22.486], [0.515, 6.227, 18.589], [5.978, 9.55, 18.584], [8.258, 6.146, 18.101], [2.042, 0.778, 19.326], [5.906, 4.556, 20.786], [7.476, 8.018, 17.556], [0.863, 1.053, 22.96], [7.554, 1.056, 24.491], [5.996, 1.063, 20.795], [3.03, 0.69, 14.096], [9.56, 9.918, 20.391], [4.498, 2.779, 20.338], [2.299, 8.055, 24.492], [0.568, 8.163, 20.771], [7.222, 6.306, 22.682], [1.976, 9.804, 22.675], [1.936, 4.666, 18.998], [0.614, 4.444, 20.793], [0.418, 9.955, 18.913], [9.992, 4.559, 24.437], [9.793, 2.84, 20.388], [9.993, 8.055, 24.432], [8.699, 6.305, 24.065], [4.693, 2.812, 22.486], [9.946, 6.308, 22.476], [7.551, 4.556, 24.494], [3.444, 2.802, 24.07], [8.699, 9.805, 24.062], [6.11, 1.056, 22.97], [9.949, 9.807, 22.476], [3.445, 9.803, 24.067], [2.76, 2.652, 19.016], [6.931, 4.556, 18.81], [5.753, 6.177, 18.694], [4.656, 6.217, 20.324], [3.445, 6.303, 24.07], [6.111, 8.057, 22.969], [4.965, 9.88, 20.304], [3.565, 0.928, 20.593], [10.625, 3.246, 18.534], [10.277, 6.46, 16.552], [7.596, 7.828, 12.05], [7.156, 1.078, 17.814], [1.832, 4.62, 14.361], [6.23, 5.017, 11.946], [8.763, 7.499, 15.912], [0.662, 1.155, 20.826], [10.107, 4.423, 16.23], [8.599, 9.732, 17.24], [3.428, 4.526, 20.44], [4.139, 3.094, 14.523], [9.371, 7.759, 13.424], [2.954, 6.656, 19.289], [3.142, 9.403, 19.163], [9.323, 6.359, 20.259], [4.282, 9.331, 16.743], [3.438, 2.479, 16.617], [2.507, 7.333, 11.518], [0.647, 6.581, 14.8]]}, "run_times": ["melt and quench of 2 cells with the learned potential PET-MAD, 64 runs (162 atoms): 1,971 to 5,144 s each on 4 vCPUs (AMD EPYC, Intel Xeon).", "r²SCAN relaxation, 126 runs (162 atoms): 99 to 1,410 s each on 16 vCPUs (AMD EPYC, Intel Xeon).", "HSE06 single point, 4 runs (162 atoms): 381 to 1,614 s each on 16 vCPUs (AMD EPYC, Intel Xeon)."]}